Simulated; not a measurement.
{"formula": "YSc2Cu4Ge4", "space_group": "Immm", "property": "Bader charges", "method": {"name": "r²SCAN, with Bader's analysis of the density", "program": "our DFT code", "known_error": "In our tests on over 100 crystals, our DFT code's and VASP's mean charges of an element differed by 0.01 e in the median, and by about 0.3 e at most, in perchlorates, where our DFT code's match a calculation with all the electrons."}, "notes": ["Sites are numbered by element in the order of the structure's list, and are given only where an element's atoms differ by 0.05 e or more.", "A Bader charge is not an oxidation state: in a salt it's usually smaller, and in an alloy it also counts how the atoms share the space.", "Our own script averages the atoms' charges, and gives any maximum of the density on a bond between two like atoms of a non-metal or metalloid to those atoms.", "Electrons between the atoms, as in an electride, count as an atom's unless the density has a maximum there."], "values": {"mean_charges_e": {"Y": 1.66, "Sc": 1.57, "Cu": -0.25, "Ge": -0.95}, "charges_of_unlike_sites_e": {"Ge1": -1.17, "Ge2": -0.74}, "mean_basin_volumes_Å3": {"Y": 15.2, "Sc": 11.3, "Cu": 14.4, "Ge": 21.0}}, "structure": {"cell": {"a": 4.02, "b": 6.641, "c": 13.425}, "sites": [["Y", "2a", 0, 0, 0], ["Sc", "4j", 0.5, 0, 0.3729], ["Cu", "8l", 0, 0.3079, 0.3282], ["Ge", "4h", 0, 0.186, 0.5], ["Ge", "4i", 0, 0, 0.2216]], "relaxed_in": "r²SCAN", "starting_structure": "a calculated one from the Open Quantum Materials Database"}, "ground_state": {"method": "r²SCAN", "program": "our DFT code", "energy_above_hull_meV_per_atom": 0, "magnetic_order": "none"}, "run_times": {"this_property": ["Our DFT code, r²SCAN single point with Bader charges (11 atoms, 480 k-points): 40 s on 4 vCPUs (AMD EPYC)."]}}